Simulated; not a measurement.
{"material": "amorphous SiO₂/largely crystalline HfO₂ with an oxide layer of 75% Ce and 25% Lu", "family": "dipole layers between amorphous silica and largely crystalline hafnia", "design": {"dopant": "Lu", "codopant": "Ce", "share": 75}, "added_cations_1e14_per_cm2": {"Ce": 5.44, "Lu": 1.81}, "method": "Learned potentials made this structure. NEP89 quenched the two films, and PET-MAD relaxed them, and then, with every mass set to 25 u, melted the middle of the stack at 5000 K, held it at 3200 K for 4.5 ps, cooled it to 1400 K in 9 ps and then to 100 K, and relaxed it. r²SCAN at 500 eV (PAW, Γ point, dipole correction) then relaxed it for up to 12 steps, towards 0.12 eV/Å. Atoms tagged 0 stayed where the potentials put them, and those tagged 2 moved as one body. The undoped stacks' and crystalline oxides' values were calculated beforehand in the DFT code, with the same PAW files. A threshold shift is the vacuum step of a blank, which is the same stack with a layer of HfO₂, less this stack's.", "check_against_measurements": "This method missed its check: for six elements, differences between mean shifts were 0.32 V off, where 0.25 was allowed and predicting no change gives 0.44. That supports a large change's direction, and not its size. The other quantities are unchecked. No measured shift was compared for Ce. No measured shift was compared for Lu.", "limits": "There is no silicon channel, gate metal or fixed charge, and the layer was put at the interface by hand. The potentials have no explicit long-range electrostatics. PET-MAD's energies favour large dipoles more than r²SCAN's do, so it probably exaggerates differences between layers. The slab's free faces can set its gap. The melt's height is fixed by an assumed volume for each oxide, which the added thickness mostly repeats.", "note": "This is one small glass. Its step scatters from glass to glass by 0.6 to 1.2 V, depending on the layer, so only the mean of many is a prediction. A state's shares are as the DFT code divides it among the atoms, and another division would give other shares.", "zero_of_the_shifts": "The blank only adds HfO₂ to HfO₂, which should shift nothing, yet its vacuum step lies 0.26 ± 0.05 V from that of the stack with no layer, for an unknown cause. So the zero of these shifts is unsure by about that much, and those from the blank were mostly more negative than the measured ones.", "threshold_shift_of_all_cells_V": {"mean": -0.427, "standard_error": 0.062, "cells": 127, "mean_from_the_stack_with_no_layer": -0.159}, "r2SCAN": {"vacuum_step_hafnia_less_silica_eV": -0.351, "slab_gap_eV": 0.704, "highest_filled_state_shares": {"Si": 0.0, "O": 0.96, "Hf": 0.04, "Ce": 0.0, "Lu": 0.0}, "lowest_empty_state_shares": {"Si": 0.0, "O": 0.04, "Hf": 0.0, "Ce": 0.95, "Lu": 0.0}, "threshold_shift_V": -1.129, "largest_force_left_eV_per_angstrom": 0.09, "dopants": {"Ce": {"effective_coordination_number": 5.04, "oxygen_bond_angstrom": 2.251, "share_of_its_oxygens_on_Si": 0.46, "share_of_its_oxygens_on_Hf": 0.64}, "Lu": {"effective_coordination_number": 5.55, "oxygen_bond_angstrom": 2.205, "share_of_its_oxygens_on_Si": 0.45, "share_of_its_oxygens_on_Hf": 0.64}}, "Si_O_Si_bridges": 38, "oxygens_on_one_Si": 20, "O_O_bonds": 0}, "structure_from_the_learned_potentials": {"cell_angstrom": [10.5, 10.5, 30.0], "elements": "Si O Si O O O O O O Si O O Si O O O Si O O O Si O O O Si O O O O O Si O Si Si Si Si Si Si O O O O O Si Si O O O Si O O Si O Si Si O O Si O Si O O O O Si O O O O O Si O O Hf O O O O O O O O Hf Hf O Hf O O Hf O O O O O O O O O Hf Hf Hf Hf Hf Hf Hf O Hf O O O O O Hf Hf Hf Hf O O O Hf O O O Hf O O O Hf O O O O O Hf Hf O O O O Hf O Hf O O O O Ce O Ce Lu Ce O O Ce O O O O O O O O Ce Lu O Ce O", "tags": "00101001100001000111111100000101000011100011011011010110011001000110111021122122111211212121211222121211122111121121221122221122221212211212122111111111111111111111111", "positions_angstrom": [[4.132, 8.754, 6.192], [2.688, 8.373, 5.49], [9.97, 8.644, 14.58], [7.721, 10.191, 6.553], [9.868, 2.963, 14.914], [3.812, 10.216, 6.8], [1.936, 1.716, 6.31], [3.655, 1.424, 11.199], [0.069, 7.817, 11.402], [5.612, 3.394, 6.904], [0.353, 2.418, 8.4], [10.269, 0.332, 6.906], [8.254, 7.881, 8.727], [9.416, 2.846, 10.566], [8.756, 3.938, 8.162], [3.432, 5.638, 8.61], [9.342, 2.672, 8.994], [1.25, 0.498, 10.271], [4.777, 9.14, 12.298], [6.867, 2.376, 10.668], [3.456, 8.256, 11.873], [2.171, 3.111, 10.482], [4.725, 3.898, 10.915], [2.268, 9.254, 12.501], [0.407, 1.832, 6.862], [3.043, 1.366, 8.58], [9.001, 9.326, 8.71], [4.945, 4.82, 6.48], [0.233, 7.231, 5.812], [7.488, 5.833, 15.067], [9.237, 6.753, 6.25], [3.245, 7.965, 10.242], [8.638, 3.799, 6.536], [2.546, 6.866, 9.235], [3.883, 5.871, 7.055], [1.753, 7.31, 6.337], [6.226, 2.94, 16.849], [3.474, 3.056, 11.536], [9.794, 7.151, 14.072], [9.83, 2.774, 6.035], [2.514, 5.866, 6.16], [5.71, 3.415, 8.508], [3.224, 3.505, 13.005], [0.388, 6.206, 11.412], [7.04, 8.724, 6.334], [5.97, 4.549, 17.338], [0.09, 9.875, 13.648], [8.46, 1.379, 8.516], [6.051, 3.651, 10.067], [8.67, 0.763, 11.986], [4.424, 7.41, 7.08], [7.76, 6.02, 11.122], [5.634, 8.903, 5.53], [6.29, 6.363, 14.076], [8.235, 2.273, 11.541], [9.16, 6.843, 7.873], [8.917, 5.226, 5.822], [2.459, 1.549, 10.059], [7.886, 7.403, 10.228], [3.354, 1.25, 7.011], [6.888, 8.104, 7.856], [7.004, 6.026, 12.574], [7.098, 3.296, 6.239], [4.581, 2.198, 6.5], [8.854, 0.055, 7.666], [0.906, 5.458, 12.761], [5.092, 9.565, 19.367], [1.863, 7.658, 7.957], [6.994, 4.968, 10.184], [3.436, 6.876, 12.641], [5.406, 9.299, 13.802], [8.114, 7.74, 5.587], [9.143, 1.524, 24.456], [7.863, 6.158, 17.06], [7.991, 4.962, 20.906], [6.334, 1.522, 24.506], [9.144, 5.027, 24.453], [1.755, 7.978, 18.595], [1.404, 3.273, 22.694], [3.899, 8.523, 24.457], [7.756, 8.429, 20.871], [2.449, 5.177, 20.838], [3.924, 5.324, 16.917], [10.438, 10.271, 24.082], [0.402, 0.284, 19.646], [3.651, 3.542, 20.257], [3.894, 1.529, 24.452], [1.082, 2.391, 17.454], [7.771, 1.524, 22.983], [7.796, 1.114, 20.758], [3.935, 6.772, 22.497], [8.166, 3.12, 12.909], [9.15, 8.525, 24.456], [6.197, 10.462, 17.249], [8.559, 9.274, 14.996], [3.891, 5.027, 24.457], [6.333, 5.022, 24.507], [3.929, 3.28, 22.497], [6.813, 4.22, 19.452], [5.188, 6.774, 24.082], [4.774, 9.062, 17.294], [2.522, 5.025, 22.981], [9.278, 10.031, 20.447], [8.824, 6.734, 20.304], [1.442, 6.964, 20.26], [6.654, 3.274, 22.693], [10.441, 6.774, 24.078], [10.438, 6.064, 19.259], [0.771, 8.676, 15.636], [2.81, 8.41, 20.88], [8.156, 10.099, 18.804], [9.18, 3.272, 22.499], [2.832, 2.137, 16.506], [2.179, 9.715, 14.5], [7.771, 5.024, 22.982], [6.45, 0.784, 19.292], [9.183, 10.272, 22.498], [1.084, 5.024, 24.504], [8.864, 0.861, 16.391], [7.95, 9.432, 16.924], [1.084, 1.523, 24.51], [6.34, 8.525, 24.508], [6.657, 10.273, 22.69], [5.183, 3.274, 24.08], [7.158, 2.383, 18.134], [3.057, 3.919, 15.708], [6.659, 6.775, 22.696], [5.191, 10.272, 24.081], [1.407, 10.274, 22.694], [3.934, 10.27, 22.5], [3.286, 4.111, 18.362], [9.184, 6.775, 22.496], [5.472, 2.574, 19.915], [2.526, 8.525, 22.983], [2.52, 1.524, 22.983], [8.429, 4.522, 18.185], [4.827, 2.195, 16.833], [1.41, 6.776, 22.688], [9.777, 5.319, 16.227], [10.434, 3.272, 24.083], [6.532, 7.947, 16.807], [7.775, 8.524, 22.984], [1.09, 8.522, 24.506], [9.085, 7.736, 17.381], [4.167, 9.242, 14.986], [6.303, 0.118, 14.03], [9.42, 4.942, 14.054], [3.195, 10.441, 17.505], [5.193, 7.318, 20.247], [0.668, 6.954, 17.095], [8.171, 1.224, 14.386], [5.159, 5.154, 20.25], [6.266, 7.964, 14.044], [2.396, 10.272, 19.585], [10.336, 8.229, 20.665], [7.124, 6.485, 19.072], [4.409, 7.138, 18.172], [9.322, 5.578, 11.389], [4.954, 5.712, 14.718], [2.273, 1.043, 14.955], [2.779, 1.72, 20.642], [2.468, 6.376, 16.075], [9.633, 2.913, 17.056], [2.886, 5.313, 13.912], [7.197, 2.876, 15.585], [0.01, 9.855, 11.434], [1.378, 6.083, 10.117]]}, "structure_after_r2SCAN": {"cell_angstrom": [10.5, 10.5, 30.0], "elements": "Si O Si O O O O O O Si O O Si O O O Si O O O Si O O O Si O O O O O Si O Si Si Si Si Si Si O O O O O Si Si O O O Si O O Si O Si Si O O Si O Si O O O O Si O O O O O Si O O Hf O O O O O O O O Hf Hf O Hf O O Hf O O O O O O O O O Hf Hf Hf Hf Hf Hf Hf O Hf O O O O O Hf Hf Hf Hf O O O Hf O O O Hf O O O Hf O O O O O Hf Hf O O O O Hf O Hf O O O O Ce O Ce Lu Ce O O Ce O O O O O O O O Ce Lu O Ce O", "tags": "00101001100001000111111100000101000011100011011011010110011001000110111021122122111211212121211222121211122111121121221122221122221212211212122111111111111111111111111", "positions_angstrom": [[4.132, 8.754, 6.192], [2.688, 8.373, 5.49], [9.979, 8.647, 14.48], [7.721, 10.191, 6.553], [9.898, 2.94, 14.843], [3.812, 10.216, 6.8], [1.936, 1.716, 6.31], [3.634, 1.51, 11.179], [0.1, 7.834, 11.397], [5.612, 3.394, 6.904], [0.353, 2.418, 8.4], [10.269, 0.332, 6.906], [8.254, 7.881, 8.727], [9.42, 2.863, 10.56], [8.756, 3.938, 8.162], [3.432, 5.638, 8.61], [9.342, 2.672, 8.994], [1.2, 0.616, 10.25], [4.786, 9.169, 12.199], [6.857, 2.404, 10.641], [3.408, 8.374, 11.8], [2.192, 3.208, 10.394], [4.744, 3.975, 10.9], [2.264, 9.463, 12.33], [0.407, 1.832, 6.862], [3.043, 1.366, 8.58], [9.001, 9.326, 8.71], [4.945, 4.82, 6.48], [0.233, 7.231, 5.812], [7.487, 5.844, 14.988], [9.237, 6.753, 6.25], [3.26, 7.988, 10.195], [8.638, 3.799, 6.536], [2.546, 6.866, 9.235], [3.883, 5.871, 7.055], [1.753, 7.31, 6.337], [6.269, 2.933, 16.742], [3.466, 3.148, 11.48], [9.79, 7.154, 13.995], [9.83, 2.774, 6.035], [2.514, 5.866, 6.16], [5.71, 3.415, 8.508], [3.171, 3.61, 12.934], [0.388, 6.22, 11.406], [7.04, 8.724, 6.334], [5.978, 4.532, 17.23], [0.082, 9.874, 13.534], [8.46, 1.379, 8.516], [6.058, 3.691, 10.048], [8.659, 0.761, 11.908], [4.424, 7.41, 7.08], [7.771, 6.034, 11.081], [5.634, 8.903, 5.53], [6.302, 6.385, 14.001], [8.222, 2.278, 11.501], [9.16, 6.843, 7.873], [8.917, 5.226, 5.822], [2.447, 1.629, 10.036], [7.895, 7.443, 10.237], [3.354, 1.25, 7.011], [6.888, 8.104, 7.856], [6.994, 6.02, 12.508], [7.098, 3.296, 6.239], [4.581, 2.198, 6.5], [8.854, 0.055, 7.666], [0.87, 5.436, 12.743], [5.103, 9.506, 19.246], [1.863, 7.658, 7.957], [7.019, 4.997, 10.119], [3.227, 7.072, 12.684], [5.411, 9.32, 13.708], [8.114, 7.74, 5.587], [9.18, 1.472, 24.316], [7.852, 6.141, 16.978], [8.025, 4.924, 20.769], [6.372, 1.47, 24.367], [9.181, 4.975, 24.314], [1.776, 7.95, 18.473], [1.442, 3.221, 22.555], [3.937, 8.471, 24.318], [7.786, 8.393, 20.729], [2.479, 5.132, 20.687], [3.941, 5.273, 16.845], [10.476, 10.219, 23.943], [0.4, 0.273, 19.528], [3.666, 3.466, 20.156], [3.932, 1.477, 24.312], [1.131, 2.352, 17.367], [7.809, 1.472, 22.844], [7.815, 1.085, 20.627], [3.973, 6.72, 22.358], [8.15, 3.119, 12.865], [9.187, 8.473, 24.317], [6.189, 10.432, 17.124], [8.574, 9.29, 14.902], [3.929, 4.975, 24.318], [6.37, 4.97, 24.368], [3.966, 3.228, 22.358], [6.828, 4.175, 19.364], [5.226, 6.722, 23.943], [4.774, 9.04, 17.194], [2.56, 4.973, 22.842], [9.286, 9.999, 20.322], [8.846, 6.702, 20.182], [1.456, 6.91, 20.138], [6.692, 3.222, 22.554], [10.478, 6.722, 23.939], [10.46, 6.024, 19.123], [0.781, 8.689, 15.531], [2.868, 8.327, 20.733], [8.16, 10.083, 18.684], [9.218, 3.22, 22.36], [2.884, 2.118, 16.418], [2.185, 9.731, 14.372], [7.808, 4.972, 22.843], [6.462, 0.747, 19.18], [9.22, 10.22, 22.359], [1.122, 4.972, 24.365], [8.861, 0.856, 16.331], [7.94, 9.403, 16.828], [1.121, 1.471, 24.371], [6.378, 8.473, 24.369], [6.695, 10.221, 22.551], [5.221, 3.222, 23.941], [7.174, 2.357, 18.028], [3.092, 3.898, 15.61], [6.696, 6.723, 22.557], [5.228, 10.22, 23.942], [1.445, 10.222, 22.555], [3.971, 10.218, 22.36], [3.331, 3.996, 18.238], [9.221, 6.723, 22.357], [5.478, 2.516, 19.795], [2.564, 8.473, 22.843], [2.558, 1.472, 22.844], [8.427, 4.493, 18.075], [4.886, 2.165, 16.669], [1.448, 6.724, 22.549], [9.779, 5.303, 16.132], [10.472, 3.22, 23.944], [6.525, 7.913, 16.717], [7.813, 8.472, 22.844], [1.128, 8.47, 24.366], [9.08, 7.727, 17.296], [4.168, 9.26, 14.872], [6.305, 0.138, 13.935], [9.411, 4.897, 13.998], [3.226, 10.448, 17.42], [5.165, 7.255, 20.149], [0.657, 6.954, 16.984], [8.182, 1.228, 14.331], [5.167, 5.094, 20.151], [6.281, 7.988, 13.938], [2.385, 10.207, 19.484], [10.37, 8.199, 20.522], [7.116, 6.44, 18.972], [4.41, 7.084, 18.087], [9.33, 5.596, 11.338], [4.948, 5.752, 14.611], [2.282, 1.038, 14.864], [2.788, 1.654, 20.503], [2.466, 6.345, 16.009], [9.675, 2.883, 17.01], [2.846, 5.397, 13.9], [7.258, 2.916, 15.491], [-0.018, 9.889, 11.345], [1.38, 6.096, 10.118]]}, "run_times": ["melt and quench of 2 cells with the learned potential PET-MAD, 64 runs (167 atoms): 2,022 to 11,481 s each on 4 vCPUs (AMD EPYC, Intel Xeon).", "r²SCAN relaxation, 128 runs (167 atoms): 419 to 11,751 s each on 16 vCPUs (AMD EPYC, Intel Xeon).", "HSE06 single point, 4 runs (167 atoms): 603 to 1,278 s each on 16 vCPUs (AMD EPYC, Intel Xeon)."]}